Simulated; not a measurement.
{"material": "amorphous Hf₄₀Si₃₇Al₂₃ oxide", "family": "amorphous high-κ oxides", "design": {"base": "Hf", "second": "Al", "second_percent": 23, "third": "Si", "third_percent": 37, "fourth": null, "fourth_percent": 0, "nitrogen": 0}, "nominal_atomic_percent": {"Al": 7.97, "Hf": 13.86, "O": 65.34, "Si": 12.82}, "method": "The learned potential PET-MAD-S 1.6 cooled 6 melts of about 101 atoms (starting temperature 4100 to 4500 K) at 91 to 98 K/ps, with its pressure corrected to DFT's, to 45% of their starting temperature, and then to 300 K in a few ps. r²SCAN+rVV10 then relaxed each glass's atoms and volume at 0 K. Springs kept the hot anions from pairing. So fast a quench leaves more disorder than a real glass has, and the composition may really crystallise or unmix. VASP then calculated the cells in r²SCAN+rVV10 at one k-point, without spin. A cell counts as relaxed if no force is over 0.15 eV/Å. A learned potential proposes how the ions follow a strain or a field, and directions in which it slides are pinned. That can leave one cell's modulus a fifth too high. The moduli are Voigt's averages, an upper bound. Neighbours are counted within 1.32 times the cation's usual distance to its three nearest anions, and their means are over the cations. The mean bond length averages each kind of bond's median. The formation energy is from the elements' crystals and molecules, whose runs had their own cutoff and k-meshes, with no correction. The electrons' responses are plain r²SCAN's. The spectrum is of independent electrons on a finer mesh, with the empty bands raised by HSE06's shift. Tauc's line is fitted where α is 30,000 to 200,000 per cm, and no gap is given where it ends well below the cells' lowest transitions. The index is at 633 nm, from ε∞ in a finite field, with that spectrum's dispersion.", "check_against_measurements": {"summary": "Against measurements on dense films and bulk glasses of oxides and oxynitrides, this method's mean error, and its root-mean-square error in a change, were: density 1% low and 5% (45 cases); Young's modulus 18% low and 21% (29 cases); index 1% high and 3% (34 cases); dielectric constant κ 3% low and 37% (76 cases); Tauc gap 13% low and 23% (31 cases, and 1 with no value). Over amorphous materials of all sorts, they were 1% high and 2% for 50 bond lengths, and 1% high and 13% for 53 coordination numbers. No formation energy or thermal conductivity was compared.", "properties": {"density": {"bar": "met", "least_change_taken_as_resolved": "12%"}, "Young's modulus": {"bar": "missed, with an error in a change of 21% (23% among films), against a bar of 11% and 64% for predicting no change", "least_change_taken_as_resolved": "26%"}, "refractive index": {"bar": "missed, with an error in a change of 4.1% among films, against a bar of 3.5% and 19% for predicting no change", "least_change_taken_as_resolved": "7%"}, "dielectric constant κ": {"bar": "missed, with an error in a change of 37% (45% among films), against a bar of 15% and 90% for predicting no change", "least_change_taken_as_resolved": "57%"}, "Tauc gap": {"bar": "missed, with an error in a change of 23%, against a bar of 9% and 39% for predicting no change", "least_change_taken_as_resolved": "26%"}, "mean bond length": {"bar": "missed, with an error in a change of 2.7% among films, against a bar of 2% and 22% for predicting no change", "least_change_taken_as_resolved": "4%"}, "mean coordination number": {"bar": "missed, with an error in a change of 13% (15% among films), against a bar of 10% and 69% for predicting no change", "least_change_taken_as_resolved": "17%"}}}, "density_g_per_cm3": {"mean": 5.452, "standard_error": 0.049, "cells": 6}, "youngs_modulus_gpa": {"mean": 120.068, "standard_error": 4.177, "cells": 6}, "refractive_index": {"mean": 1.785, "standard_error": 0.01, "cells": 4}, "static_dielectric_constant": {"mean": 9.967, "standard_error": 0.676, "cells": 4}, "tauc_gap_ev": {"mean": 5.929, "standard_error": 0.028, "cells": 4}, "mean_coordination": {"mean": 4.981, "standard_error": 0.034, "cells": 6}, "mean_bond_length_angstrom": {"mean": 1.896, "standard_error": 0.003, "cells": 6}, "formation_energy_ev_per_atom": {"mean": -3.296, "standard_error": 0.005, "cells": 6}, "reuss_lower_bound_on_youngs_modulus_gpa": 112.728, "neighbours": {"Al": {"O": {"number": 4.458, "median_distance_angstrom": 1.795}}, "Hf": {"O": {"number": 6.143, "median_distance_angstrom": 2.101}}, "O": {"Al": {"number": 0.54, "median_distance_angstrom": 1.795}, "Hf": {"number": 1.303, "median_distance_angstrom": 2.101}, "Si": {"number": 0.798, "median_distance_angstrom": 1.628}}, "Si": {"O": {"number": 4.051, "median_distance_angstrom": 1.628}}}, "spectrum": {"note": "Near and below the gap it includes the defect states that so fast a quench leaves.", "photon_energy_ev": [4.9, 5.4, 5.9, 6.4, 6.9, 7.4, 7.9, 8.4, 8.9], "epsilon_2": [0.0, 0.0, 0.029, 0.204, 0.721, 1.496, 2.197, 2.714, 2.943]}, "notes_on_the_results": {"remarks": ["HSE06's highest filled and lowest empty levels at Γ, which may be a defect's, lie 5.74, 5.59, 5.64, 5.51 eV apart in the cells. It puts the six levels on each side of the gap 1.16 eV further apart, on average, than r²SCAN does.", "Tauc's line is fitted to the cells' mean r²SCAN spectrum of independent electrons, raised by that much, where α is 30,000 to 200,000 cm⁻¹. α first reaches 10,000 cm⁻¹ at 6.10 eV and 100,000 cm⁻¹ at 6.85 eV.", "The cells' own indices are 1.776, 1.771, 1.814, 1.778, and those cells' mean density is 5.459 g/cm³."]}, "run_times": ["melt and quench on the learned potential PET-MAD-S 1.6 (with VASP's single points, to correct its pressure), 6 runs (101 atoms): 5,868 to 7,641 s each on 4 vCPUs (AMD EPYC).", "r²SCAN+rVV10 relaxation in VASP, 6 runs (101 atoms): 303 to 621 s each on 16 vCPUs (AMD EPYC, Intel Xeon).", "r²SCAN response to a field in VASP, 4 runs (101 atoms): 960 to 1,529 s each on 16 vCPUs (AMD EPYC).", "r²SCAN+rVV10 force constants in VASP, 4 runs (101 atoms): 425 to 1,202 s each on 16 vCPUs (AMD EPYC, Intel Xeon).", "r²SCAN+rVV10 elastic constants in VASP, 6 runs (101 atoms): 763 to 1,156 s each on 16 vCPUs (AMD EPYC, Intel Xeon).", "HSE06 levels in VASP, 4 runs (101 atoms): 136 to 212 s each on 16 vCPUs (AMD EPYC, Intel Xeon).", "r²SCAN optical spectrum in VASP, 4 runs (101 atoms): 438 to 664 s each on 16 vCPUs (AMD EPYC)."]}